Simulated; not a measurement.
{"formula": "Li4Ca3Si2N6", "space_group": "C2/m", "property": "electric field gradients and quadrupole couplings", "method": {"name": "r²SCAN", "program": "dft", "known_error": "In our tests on 74 crystals, 83 quadrupole couplings of various elements lay typically 10% from the measured ones, and within 25% four times in five, though small ones can be far off."}, "notes": ["The gradients are for atoms at rest. Vzz is the tensor's principal value of largest size. A coupling is the size of eQVzz/h, for the isotope's tabulated quadrupole moment Q (Stone, IAEA, INDC(NDS)-0833, 2021). A site's number counts its element's sites in the structure's order.", "The remaining notes are on the crystal's structure and ground state.", "The gap in r²SCAN is typically 20 to 30% too narrow, by our tests."], "caution": "Some of these results are doubtful; see the notes after them.", "structure": {"cell": {"a": 5.775, "b": 9.679, "c": 5.958, "beta": 90.55}, "sites": [["Li", "8j", 0.1394, 0.3244, 0.8744], ["Ca", "2a", 0, 0, 0], ["Ca", "4h", 0, 0.1855, 0.5], ["Si", "4i", 0.3818, 0, 0.6693], ["N", "4i", 0.3071, 0, 0.3676], ["N", "8j", 0.2146, 0.3506, 0.2093]], "relaxed_in": "r²SCAN", "starting_structure": "a calculated one from the Materials Project"}, "values": {"sites": {"Li": {"Vzz_1e21_V_per_m2": 0.23, "asymmetry": 0.39, "isotope": "7Li", "quadrupole_coupling_size_MHz": 0.223, "highest_NQR_line_MHz": 0.114}, "Ca1": {"Vzz_1e21_V_per_m2": -5.57, "asymmetry": 0.81, "isotope": "43Ca", "quadrupole_coupling_size_MHz": 5.5, "highest_NQR_line_MHz": 1.1}, "Ca2": {"Vzz_1e21_V_per_m2": -5.34, "asymmetry": 0.49, "isotope": "43Ca", "quadrupole_coupling_size_MHz": 5.27, "highest_NQR_line_MHz": 1.1}, "Si": {"Vzz_1e21_V_per_m2": -3.78, "asymmetry": 0.99}, "N1": {"Vzz_1e21_V_per_m2": -1.76, "asymmetry": 0.13, "Vzz_axis": "along b", "isotope": "14N", "quadrupole_coupling_size_MHz": 0.869, "highest_NQR_line_MHz": 0.679}, "N2": {"Vzz_1e21_V_per_m2": -0.94, "asymmetry": 0.71, "Vzz_axis": "at 89° to its shortest bond (to Si)", "isotope": "14N", "quadrupole_coupling_size_MHz": 0.463, "highest_NQR_line_MHz": 0.429}}}, "ground_state": {"method": "r²SCAN", "program": "dft", "energy_above_hull_meV_per_atom": 0, "magnetic_order": "none"}, "notes_on_the_results": {"notes": ["By Löwdin's projections, N1's p orbital along the axis of Vzz holds 1.59 electrons, and the two across it 1.47 each on average; N2's p orbital along the axis of Vzz holds 1.59 electrons, and the two across it 1.53 each on average. These counts move charge from anions to cations, so they compare only between sites with like neighbours, and to about 0.03 electron. In our tests an imbalance of under 0.2 electron followed the gradient poorly.", "Where the asymmetry is near 1, Vzz's sign and axis say little."]}, "run_times": {"this_property": ["r²SCAN single point with electric field gradients (15 atoms, 240 k-points): 4 s on 16 vCPUs (AMD EPYC).", "r²SCAN single point (15 atoms, 240 k-points): 6 s on 16 vCPUs (AMD EPYC).", "Together these used 2.7 vCPU-minutes."]}}